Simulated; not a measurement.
{"formula": "Fr6NiSi2O8", "space_group": "P-1", "property": "Bader charges", "method": {"name": "r²SCAN+U (U = 2.4 eV on Ni), with Bader's analysis of the density", "program": "our DFT code", "known_error": "In our tests on over 100 crystals, our DFT code's and VASP's mean charges of an element differed by 0.01 e in the median, and by about 0.3 e at most, in perchlorates, where our DFT code's match a calculation with all the electrons."}, "notes": ["Sites are numbered by element in the order of the structure's list, and are given only where an element's atoms differ by 0.05 e or more.", "A Bader charge is not an oxidation state: in a salt it's usually smaller, and in an alloy it also counts how the atoms share the space.", "Our own script averages the atoms' charges, and gives any maximum of the density on a bond between two like atoms of a non-metal or metalloid to those atoms.", "The values leave out spin–orbit coupling.", "The remaining notes are on the crystal's structure and ground state.", "Nearly all the compounds of Fr from which the hull is built are copies of like elements' compounds, so a missing competing phase is likelier than usual.", "In a compound of low-spin Fe, Co or Ni without moments, the gap in r²SCAN+U can be too wide as well as too narrow."], "values": {"mean_charges_e": {"Fr": 0.85, "Ni": 0.95, "Si": 3.27, "O": -1.58}, "charges_of_unlike_sites_e": {"O1": -1.5, "O2": -1.65, "O3": -1.5, "O4": -1.65}, "mean_basin_volumes_Å3": {"Fr": 38.0, "Ni": 11.7, "Si": 3.0, "O": 17.8}}, "structure": {"cell": {"a": 7.077, "b": 7.177, "c": 8.153, "alpha": 88.02, "beta": 88.52, "gamma": 69.51}, "sites": [["Fr", "2i", 0.2021, 0.203, 0.5098], ["Fr", "2i", 0.2765, 0.2837, 0.0187], ["Fr", "2i", 0.3418, 0.6675, 0.3297], ["Ni", "1a", 0, 0, 0], ["Si", "2i", 0.2187, 0.7675, 0.7803], ["O", "2i", 0.011, 0.9714, 0.7679], ["O", "2i", 0.1818, 0.574, 0.7096], ["O", "2i", 0.2286, 0.7609, 0.9851], ["O", "2i", 0.4147, 0.8012, 0.6943]], "relaxed_in": "r²SCAN+U (U = 2.4 eV on Ni)", "starting_structure": "a guess, made by putting other elements into another crystal's structure, with its cell estimated from like compounds, by learned potentials and a fit to DFT's volumes"}, "ground_state": {"method": "r²SCAN+U", "program": "our DFT code", "energy_above_hull_meV_per_atom": 12, "magnetic_order": "none"}, "run_times": {"this_property": ["Our DFT code, r²SCAN+U single point with Bader charges (17 atoms, 120 k-points): 66 s on 16 vCPUs (Intel Xeon)."]}}